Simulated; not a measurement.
{"formula": "SrPd3O4", "space_group": "Pm-3n", "property": "Bader charges", "method": {"name": "r²SCAN, with Bader's analysis of the density", "program": "our DFT code", "known_error": "In our tests on over 100 crystals, our DFT code's and VASP's mean charges of an element differed by 0.01 e in the median, and by about 0.3 e at most, in perchlorates, where our DFT code's match a calculation with all the electrons."}, "notes": ["A Bader charge is not an oxidation state: in a salt it's usually smaller, and in an alloy it also counts how the atoms share the space.", "Our own script averages the atoms' charges, and gives any maximum of the density on a bond between two like atoms of a non-metal or metalloid to those atoms.", "Electrons between the atoms, as in an electride, count as an atom's unless the density has a maximum there."], "caution": "The crystal's structure or ground state is in some doubt; see the notes after the results.", "values": {"mean_charges_e": {"Sr": 1.58, "Pd": 0.82, "O": -1.01}, "mean_basin_volumes_Å3": {"Sr": 13.9, "Pd": 14.9, "O": 10.3}}, "structure": {"cell": {"a": 5.844}, "sites": [["Sr", "2a", 0, 0, 0], ["Pd", "6c", 0.25, 0, 0.5], ["O", "8e", 0.25, 0.25, 0.25]], "relaxed_in": "r²SCAN", "starting_structure": "a measured one from the Crystallography Open Database"}, "ground_state": {"method": "r²SCAN", "program": "our DFT code", "energy_above_hull_meV_per_atom": 0, "magnetic_order": "none"}, "notes_on_the_results": {"notes": ["The remaining notes are on the crystal's structure and ground state.", "The ground state's bands, in r²SCAN, touch or overlap only slightly, and that functional can close a real gap."]}, "run_times": {"this_property": ["Our DFT code, r²SCAN single point with Bader charges (16 atoms, 500 k-points): 13 s on 4 vCPUs (AMD EPYC)."]}}